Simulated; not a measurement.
{"formula": "Pd3PtAu", "space_group": "P2_1/c", "property": "Bader charges", "method": {"name": "r²SCAN, with Bader's analysis of the density", "program": "our DFT code", "known_error": "In our tests on over 100 crystals, our DFT code's and VASP's mean charges of an element differed by 0.01 e in the median, and by about 0.3 e at most, in perchlorates, where our DFT code's match a calculation with all the electrons."}, "notes": ["A Bader charge is not an oxidation state: in a salt it's usually smaller, and in an alloy it also counts how the atoms share the space.", "Our own script averages the atoms' charges, and gives any maximum of the density on a bond between two like atoms of a non-metal or metalloid to those atoms.", "Electrons between the atoms, as in an electride, count as an atom's unless the density has a maximum there.", "The values leave out spin–orbit coupling."], "caution": "The crystal's structure or ground state is in some doubt; see the notes after the results.", "values": {"mean_charges_e": {"Pd": 0.09, "Pt": -0.16, "Au": -0.1}, "mean_basin_volumes_Å3": {"Pd": 14.6, "Pt": 16.8, "Au": 16.8}}, "structure": {"cell": {"a": 6.835, "b": 5.599, "c": 9.282, "beta": 119.22}, "sites": [["Pd", "4e", 0.0029, 0.1258, 0.2487], ["Pd", "4e", 0.1942, 0.6239, 0.0487], ["Pd", "4e", 0.3992, 0.1251, 0.851], ["Pt", "4e", 0.1934, 0.1233, 0.0456], ["Au", "4e", 0.4029, 0.6275, 0.8486]], "relaxed_in": "r²SCAN", "starting_structure": "a calculated one from the Alexandria database"}, "ground_state": {"method": "r²SCAN", "program": "our DFT code", "energy_above_hull_meV_per_atom": 27, "magnetic_order": "ferromagnetic"}, "notes_on_the_results": {"notes": ["The remaining notes are on the crystal's structure and ground state.", "DFT often gives a metal weak moments that the real one lacks, so this one's may not be real.", "The moments vanish in a run with spin–orbit coupling, so the magnetic order that is given may exist only without it."]}, "run_times": {"this_property": ["Our DFT code, r²SCAN single point with Bader charges (20 atoms, 288 k-points, spin-polarised): 2.7 min on 16 vCPUs (Intel Xeon)."]}}